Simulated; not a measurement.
{"formula": "CsV5Se8", "space_group": "C2/m", "property": "Bader charges", "method": {"name": "r²SCAN, with Bader's analysis of the density", "program": "our DFT code", "known_error": "In our tests on over 100 crystals, our DFT code's and VASP's mean charges of an element differed by 0.01 e in the median, and by about 0.3 e at most, in perchlorates, where our DFT code's match a calculation with all the electrons."}, "notes": ["Sites are numbered by element in the order of the structure's list, and are given only where an element's atoms differ by 0.05 e or more.", "A Bader charge is not an oxidation state: in a salt it's usually smaller, and in an alloy it also counts how the atoms share the space.", "Our own script averages the atoms' charges, and gives any maximum of the density on a bond between two like atoms of a non-metal or metalloid to those atoms.", "Electrons between the atoms, as in an electride, count as an atom's unless the density has a maximum there.", "The remaining notes are on the crystal's structure and ground state.", "Without a U, r²SCAN can turn an insulating sulfide or selenide with moments into a metal, as r²SCAN did GaV₄S₈ in our tests, though most such metals had no gap in HSE06 either.", "r²SCAN can give a metal moments that are too large, or that the real one lacks, and can choose the wrong order.", "r²SCAN's large moments on V made several metals' volumes over 5% too large in our tests."], "values": {"mean_charges_e": {"Cs": 0.8, "V": 1.38, "Se": -0.96}, "charges_of_unlike_sites_e": {"Se1": -0.97, "Se2": -1.01, "Se3": -0.95, "Se4": -0.91}, "mean_basin_volumes_Å3": {"Cs": 33.0, "V": 10.7, "Se": 28.0}}, "structure": {"cell": {"a": 18.707, "b": 3.689, "c": 9.27, "beta": 103.65}, "sites": [["Cs", "2a", 0, 0, 0], ["V", "2d", 0, 0.5, 0.5], ["V", "4i", 0.1525, 0, 0.4959], ["V", "4i", 0.2063, 0, 0.8363], ["Se", "4i", 0.0713, 0, 0.6677], ["Se", "4i", 0.2605, 0, 0.3473], ["Se", "4i", 0.3321, 0, 0.0105], ["Se", "4i", 0.4101, 0, 0.6675]], "relaxed_in": "r²SCAN", "starting_structure": "a calculated one from the Materials Project"}, "ground_state": {"method": "r²SCAN", "program": "our DFT code", "energy_above_hull_meV_per_atom": 4, "magnetic_order": "ferromagnetic"}, "run_times": {"this_property": ["Our DFT code, r²SCAN single point with Bader charges (14 atoms, 480 k-points, spin-polarised): 2.1 min on 16 vCPUs (AMD EPYC)."]}}